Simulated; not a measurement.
{"formula": "Na2ZnS2", "space_group": "P2_1/c", "property": "refractive index and optical absorption", "method": {"name": "r²SCAN by independent particles, moved to HSE06's gap, without excitons, local fields, phonons or spin–orbit coupling", "program": "dft", "known_error": "In our tests on 54 crystals with direct gaps over 1.2 eV, it missed the refractive index measured below the gap by 3% on average, while Abbe numbers were about a quarter too high, and absorption near the edge was often only half the measured."}, "notes": ["The onsets share the error of HSE06's gap. In our tests on 150 semiconductors to which it gave 1 to 4 eV, HSE06 missed the measured gap by 0.3 eV on average, and was up to about 1 eV too narrow in ionic ones.", "The remaining notes are on the crystal's structure and ground state.", "The gap in r²SCAN is typically 20 to 30% too narrow, by our tests."], "values": {"refractive_index_at_long_wavelengths": 2.04, "electronic_permittivity": 4.16, "refractive_index_at_589_nm": 2.12, "refractive_index_at_589_nm_by_polarisation": {"at 27° from c": 2.09, "along b": 2.13, "at 30° from a": 2.15}, "birefringence_at_long_wavelengths": 0.047, "birefringence_at_589_nm": 0.053, "abbe_number": 17, "onset_of_direct_absorption_at_1_per_μm_eV": 3.52, "onset_above_band_gap_eV": 0.05, "onset_of_direct_absorption_at_10_per_μm_eV": 4.33, "direct_absorption_at_589_nm_per_μm": 0, "efficiency_of_an_ideal_solar_cell_0.5_μm_thick_by_direct_absorption_percent": 1.2}, "structure": {"cell": {"a": 8.817, "b": 7.032, "c": 6.821, "beta": 93.89}, "sites": [["Na", "4e", 0.0508, 0.2365, 0.0114], ["Na", "4e", 0.3232, 0.6718, 0.9516], ["Zn", "4e", 0.3718, 0.0954, 0.8457], ["S", "4e", 0.146, 0.543, 0.2477], ["S", "4e", 0.4123, 0.1116, 0.1956]], "relaxed_in": "r²SCAN", "starting_structure": "a calculated one from the Alexandria database"}, "ground_state": {"method": "r²SCAN", "program": "dft", "energy_above_hull_meV_per_atom": 5, "magnetic_order": "none"}, "notes_on_the_results": {"notes": ["Every transition is moved up by 0.51 eV, which makes the least direct gap 3.47 eV, as in HSE06. That is also its band gap.", "The transition across r²SCAN's least direct gap, at Γ, is allowed: its Kane energy 2|p|²/m is 2.82 eV, as a mean over polarisations. Another strong transition lies only 0.08 eV higher, and isn't counted.", "Some polarisation reaches 1 per μm at 3.48 eV, and at 3.60 eV all of them do, a spread of 0.12 eV. The first polarisation lies at 39° from c and the last at 34° from a, 89° apart.", "Up to 10 eV, the mean ε₂, smoothed by 0.1 eV, has peaks of 6.6 at 6.5 eV and 6.2 at 8.0 eV."]}, "run_times": {"this_property": ["HSE06 single point with band energies (20 atoms, 24 k-points, bands at 4 k-points): 13 s on 16 vCPUs (AMD EPYC).", "r²SCAN single point with independent-particle optics (20 atoms, 48 k-points, 24-point k-mesh for the optics, 164 bands, k·p interpolation between the k-points): 72 s on 4 vCPUs (AMD EPYC).", "r²SCAN single point with independent-particle optics (20 atoms, 48 k-points, 1 k-point for the optics, 38 empty bands): 19 s on 4 vCPUs (AMD EPYC).", "Together these used 9.5 vCPU-minutes."]}}